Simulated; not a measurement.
{"series": "A molecule breaks one of a surface atom's bonds (the etchant: HCl; the proton's relay: none; the surface: Si₀.₅Ge₀.₅(100)-(2×1), with one H on each dimer atom; the site: 5; the atom's end groups: H; the atom's bonds to the solid: 3; the kind of bond: one to the solid)", "what_changes": "the bond", "about": "These values are gathered from the members' own records, and the series may have further members that aren't given here. A pair of members is compared in the methods that have both. The methods disagree on it if two put it in opposite orders, each by more than any stated margin, and it's otherwise too close to tell if one is within that margin. Signs are counted likewise. A percentage is null where the mean size is within the margin. Agreement between methods doesn't show that they're right.", "quantities": [{"quantity": "the adsorption energy, in eV", "methods_and_checks": [{"for": ["to *Ge (a back bond)", "to *Si (a back bond)"], "about": "Plane-wave PAW DFT on slabs in VASP 6.6.1, with no zero-point terms. A learned potential proposed the structures, r²SCAN+rVV10 converged them, and any other method is a single point on those. Where 17 saddles from the same search were set against experiments, mostly for small molecules on silicon and metals, r²SCAN+rVV10's energy from the gas was off by 0.38 eV on average (70% of their mean size), and too low in 16. Against seven measured activation energies of eliminations from silanes, halodisilanes and germanes in the gas, r²SCAN+rVV10 with zero-point terms was off by 0.18 eV on average (8%), and missed our mark on the changes between like reactions (0.28 eV off, or about 100% of their mean size). On those molecules ωB97M-V (7%) and CCSD(T) (5%) met our marks. The highest step of one atom's removal didn't predict the measured activation energies of eight whole etches of Si and SiO₂, and missed our mark. Three of those, all by halogens or their atoms, had a stage for which no path to a stable product was found, and the other five were off by 0.8 eV on average (about 80%). These checks, and any counts of repeated searches, are from calculations in our DFT code, another code. The quickest 26 of 28 steps that were searched afresh in both codes had the same sort of outcome, though in one a search found only a part of the path. Their r²SCAN+rVV10 barriers and other energies differed by a mean 0.018 eV (under 2%), and by at most 0.05 eV but for two reaction energies (0.13 and 0.28 eV), whose searches probably found different products. The other 2 weren't compared. RPBE has no dispersion term, so can put a state that dispersion binds, as it does a large adsorbed molecule, far too high. The methods' agreement is therefore also counted without it."}, {"for": ["to *SiH (a dimer bond)"], "about": "Plane-wave PAW DFT on slabs in VASP 6.6.1, with no zero-point terms. A learned potential proposed the structures, r²SCAN+rVV10 converged them, and any other method is a single point on those. Where 17 saddles from the same search were set against experiments, mostly for small molecules on silicon and metals, r²SCAN+rVV10's energy from the gas was off by 0.38 eV on average (70% of their mean size), and too low in 16. Against seven measured activation energies of eliminations from silanes, halodisilanes and germanes in the gas, r²SCAN+rVV10 with zero-point terms was off by 0.18 eV on average (8%), and missed our mark on the changes between like reactions (0.28 eV off, or about 100% of their mean size). On those molecules ωB97M-V (7%) and CCSD(T) (5%) met our marks. The highest step of one atom's removal didn't predict the measured activation energies of eight whole etches of Si and SiO₂, and missed our mark. Three of those, all by halogens or their atoms, had a stage for which no path to a stable product was found, and the other five were off by 0.8 eV on average (about 80%). These checks, and any counts of repeated searches, are from calculations in our DFT code, another code. The quickest 26 of 28 steps that were searched afresh in both codes had the same sort of outcome, though in one a search found only a part of the path. Their r²SCAN+rVV10 barriers and other energies differed by a mean 0.018 eV (under 2%), and by at most 0.05 eV but for two reaction energies (0.13 and 0.28 eV), whose searches probably found different products. The other 2 weren't compared. RPBE has no dispersion term, so can put a state that dispersion binds, as it does a large adsorbed molecule, far too high. The methods' agreement is therefore also counted without it. A value “on a cluster” is a hybrid's on the slab, corrected to the named method on a cluster that is cut from it, and so isn't independent of that hybrid's."}], "members": [{"member": "to *Ge (a back bond)", "note": "Its own record lists a doubt.", "r²SCAN+rVV10": -0.2, "HSE06-D3(BJ)": -0.25, "rev-vdW-DF2": -0.21, "RPBE": 0.13}, {"member": "to *Si (a back bond)", "note": "Its own record lists a doubt.", "r²SCAN+rVV10": -0.17, "HSE06-D3(BJ)": -0.22, "rev-vdW-DF2": -0.18, "RPBE": 0.13}, {"member": "to *SiH (a dimer bond)", "note": "Its own record lists a doubt.", "r²SCAN+rVV10": -0.2, "HSE06-D3(BJ)": -0.25, "rev-vdW-DF2": -0.21, "RPBE": 0.13, "ωB97M-V on a cluster": -0.21}], "agreement": {"margin": 0.03, "all methods but RPBE and ωB97M-V on a cluster": {"on_each_member's_sign": {"agree": 3, "disagree": 0}, "on_each_pair's_order": {"agree": 0, "disagree": 0, "too_close_to_tell": 3}}, "all methods": {"on_each_member's_sign": {"agree": 0, "disagree": 3}, "on_each_pair's_order": {"agree": 0, "disagree": 0, "too_close_to_tell": 3}}, "HSE06-D3(BJ) against r²SCAN+rVV10": {"on_each_member's_sign": {"agree": 3, "disagree": 0}, "on_each_pair's_order": {"agree": 0, "disagree": 0, "too_close_to_tell": 3}, "mean_difference": -0.05, "mean_absolute_difference_as_percent_of_the_mean_size": 26.3, "mean_absolute_difference_in_changes_between_members_as_percent_of_their_mean_size": null}, "rev-vdW-DF2 against r²SCAN+rVV10": {"on_each_member's_sign": {"agree": 3, "disagree": 0}, "on_each_pair's_order": {"agree": 0, "disagree": 0, "too_close_to_tell": 3}, "mean_difference": -0.01, "mean_absolute_difference_as_percent_of_the_mean_size": 5.3, "mean_absolute_difference_in_changes_between_members_as_percent_of_their_mean_size": null}, "RPBE against r²SCAN+rVV10": {"on_each_member's_sign": {"agree": 0, "disagree": 3}, "on_each_pair's_order": {"agree": 0, "disagree": 0, "too_close_to_tell": 3}, "mean_difference": 0.32, "mean_absolute_difference_as_percent_of_the_mean_size": 168.4, "mean_absolute_difference_in_changes_between_members_as_percent_of_their_mean_size": null}}}, {"quantity": "the reaction energy, in eV", "methods_and_checks": [{"for": ["to *Ge (a back bond)", "to *Si (a back bond)"], "about": "Plane-wave PAW DFT on slabs in VASP 6.6.1, with no zero-point terms. A learned potential proposed the structures, r²SCAN+rVV10 converged them, and any other method is a single point on those. Where 17 saddles from the same search were set against experiments, mostly for small molecules on silicon and metals, r²SCAN+rVV10's energy from the gas was off by 0.38 eV on average (70% of their mean size), and too low in 16. Against seven measured activation energies of eliminations from silanes, halodisilanes and germanes in the gas, r²SCAN+rVV10 with zero-point terms was off by 0.18 eV on average (8%), and missed our mark on the changes between like reactions (0.28 eV off, or about 100% of their mean size). On those molecules ωB97M-V (7%) and CCSD(T) (5%) met our marks. The highest step of one atom's removal didn't predict the measured activation energies of eight whole etches of Si and SiO₂, and missed our mark. Three of those, all by halogens or their atoms, had a stage for which no path to a stable product was found, and the other five were off by 0.8 eV on average (about 80%). These checks, and any counts of repeated searches, are from calculations in our DFT code, another code. The quickest 26 of 28 steps that were searched afresh in both codes had the same sort of outcome, though in one a search found only a part of the path. Their r²SCAN+rVV10 barriers and other energies differed by a mean 0.018 eV (under 2%), and by at most 0.05 eV but for two reaction energies (0.13 and 0.28 eV), whose searches probably found different products. The other 2 weren't compared. RPBE has no dispersion term, so can put a state that dispersion binds, as it does a large adsorbed molecule, far too high. The methods' agreement is therefore also counted without it."}, {"for": ["to *SiH (a dimer bond)"], "about": "Plane-wave PAW DFT on slabs in VASP 6.6.1, with no zero-point terms. A learned potential proposed the structures, r²SCAN+rVV10 converged them, and any other method is a single point on those. Where 17 saddles from the same search were set against experiments, mostly for small molecules on silicon and metals, r²SCAN+rVV10's energy from the gas was off by 0.38 eV on average (70% of their mean size), and too low in 16. Against seven measured activation energies of eliminations from silanes, halodisilanes and germanes in the gas, r²SCAN+rVV10 with zero-point terms was off by 0.18 eV on average (8%), and missed our mark on the changes between like reactions (0.28 eV off, or about 100% of their mean size). On those molecules ωB97M-V (7%) and CCSD(T) (5%) met our marks. The highest step of one atom's removal didn't predict the measured activation energies of eight whole etches of Si and SiO₂, and missed our mark. Three of those, all by halogens or their atoms, had a stage for which no path to a stable product was found, and the other five were off by 0.8 eV on average (about 80%). These checks, and any counts of repeated searches, are from calculations in our DFT code, another code. The quickest 26 of 28 steps that were searched afresh in both codes had the same sort of outcome, though in one a search found only a part of the path. Their r²SCAN+rVV10 barriers and other energies differed by a mean 0.018 eV (under 2%), and by at most 0.05 eV but for two reaction energies (0.13 and 0.28 eV), whose searches probably found different products. The other 2 weren't compared. RPBE has no dispersion term, so can put a state that dispersion binds, as it does a large adsorbed molecule, far too high. The methods' agreement is therefore also counted without it. A value “on a cluster” is a hybrid's on the slab, corrected to the named method on a cluster that is cut from it, and so isn't independent of that hybrid's."}], "members": [{"member": "to *Ge (a back bond)", "note": "Its own record lists a doubt. It's to the lowest product found. The first search's product gives +0.25 eV in r²SCAN+rVV10. ", "r²SCAN+rVV10": 0.19, "HSE06-D3(BJ)": 0.22, "rev-vdW-DF2": 0.2, "RPBE": 0.63}, {"member": "to *Si (a back bond)", "note": "Its own record lists a doubt. It's to the lowest product found. The first search's product gives +0.02 eV in r²SCAN+rVV10. ", "r²SCAN+rVV10": -0.1, "HSE06-D3(BJ)": -0.05, "rev-vdW-DF2": -0.13, "RPBE": 0.3}, {"member": "to *SiH (a dimer bond)", "note": "Its own record lists a doubt.", "r²SCAN+rVV10": -0.7, "HSE06-D3(BJ)": -0.69, "rev-vdW-DF2": -0.68, "RPBE": -0.24, "ωB97M-V on a cluster": -0.74}], "agreement": {"margin": 0.03, "all methods but RPBE and ωB97M-V on a cluster": {"on_each_member's_sign": {"agree": 3, "disagree": 0}, "on_each_pair's_order": {"agree": 3, "disagree": 0}}, "all methods": {"on_each_member's_sign": {"agree": 2, "disagree": 1}, "on_each_pair's_order": {"agree": 3, "disagree": 0}}, "HSE06-D3(BJ) against r²SCAN+rVV10": {"on_each_member's_sign": {"agree": 3, "disagree": 0}, "on_each_pair's_order": {"agree": 3, "disagree": 0}, "mean_difference": 0.03, "mean_absolute_difference_as_percent_of_the_mean_size": 9.1, "mean_absolute_difference_in_changes_between_members_as_percent_of_their_mean_size": 4.5}, "rev-vdW-DF2 against r²SCAN+rVV10": {"on_each_member's_sign": {"agree": 3, "disagree": 0}, "on_each_pair's_order": {"agree": 3, "disagree": 0}, "mean_difference": 0.0, "mean_absolute_difference_as_percent_of_the_mean_size": 6.1, "mean_absolute_difference_in_changes_between_members_as_percent_of_their_mean_size": 5.6}, "RPBE against r²SCAN+rVV10": {"on_each_member's_sign": {"agree": 2, "disagree": 1}, "on_each_pair's_order": {"agree": 3, "disagree": 0}, "mean_difference": 0.433, "mean_absolute_difference_as_percent_of_the_mean_size": 131.3, "mean_absolute_difference_in_changes_between_members_as_percent_of_their_mean_size": 6.7}}}]}